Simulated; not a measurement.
{"formula": "Ca2NbMoO6", "space_group": "C2/m", "property": "infrared spectrum", "method": {"name": "r²SCAN+U (U = 2.7 eV on Mo), from the harmonic vibrations at Γ and the Born charges, with those charges from Berry phases, and with the electronic permittivity in HSE06", "program": "dft", "known_error": "In our tests of r²SCAN on 200 measured infrared and Raman lines of 41 crystals, half of the frequencies were within 1.6% and nine in ten within 7%, soft ones worst, but no intensity was compared with a measurement; none of those tests was on a magnet."}, "notes": ["In our tests HSE06's electronic permittivity was 5% below the measured one in MnO, and 7 to 25% below PBEsol+U's in four oxides.", "By symmetry, the optical modes are 7Ag + 5Bg, seen in Raman spectra alone; and 6Au + 9Bu, seen in infrared spectra alone.", "Only a few kinds of bond are examined in naming a mode's motion, so it may also stretch others.", "The magnetic order has less symmetry than the atoms, and the modes are averaged over its domains, so any splitting that it causes is left out.", "The lines are at their harmonic, transverse frequencies. Stability away from Γ wasn't calculated. Intensities are areas, averaged over directions and for a mole of the formula as it's written. A relative one has the largest as 100, and is null where symmetry forbids the line. Brackets give the direction of the field that is absorbed. Only the main shares of the kinetic energy are given.", "The remaining notes are on the crystal's structure and ground state.", "A non-collinear magnetic order, of which none was calculated, may be lower.", "The gap in r²SCAN+U may be too narrow, but a U on Mo or W can also open a gap in a crystal that is really a metal.", "r²SCAN+U can choose the wrong magnetic order, or give one to a crystal that really has none."], "values": {"infrared_active_lines": 15, "strongest_line_cm-1": 543, "its_intensity_km_per_mol": 2532, "total_intensity_km_per_mol": 13418, "highest_polar_longitudinal_frequency_cm-1": 756, "lines": [{"frequency_cm-1": 97, "symmetry": "Au (∥ b)", "relative_intensity": 22, "raman_active": false, "kinetic_energy": "Ca 53%, O 42%"}, {"frequency_cm-1": 108, "symmetry": "Bg", "relative_intensity": null, "raman_active": true, "kinetic_energy": "O 72%, Ca 28%"}, {"frequency_cm-1": 121, "symmetry": "Bg", "relative_intensity": null, "raman_active": true, "kinetic_energy": "O 71%, Ca 29%"}, {"frequency_cm-1": 189, "symmetry": "Bu (⊥ b)", "relative_intensity": 17, "raman_active": false, "kinetic_energy": "Ca 73%"}, {"frequency_cm-1": 201, "symmetry": "Ag", "relative_intensity": null, "raman_active": true, "kinetic_energy": "Ca 100%"}, {"frequency_cm-1": 220, "symmetry": "Bg", "relative_intensity": null, "raman_active": true, "kinetic_energy": "O 60%, Ca 40%"}, {"frequency_cm-1": 228, "symmetry": "Ag", "relative_intensity": null, "raman_active": true, "kinetic_energy": "Ca 92%"}, {"frequency_cm-1": 231, "symmetry": "Bu (⊥ b)", "relative_intensity": 6, "raman_active": false, "kinetic_energy": "Ca 69%, Mo 22%"}, {"frequency_cm-1": 241, "symmetry": "Au (∥ b)", "relative_intensity": 3, "raman_active": false, "kinetic_energy": "O 64%, Mo 22%"}, {"frequency_cm-1": 263, "symmetry": "Au (∥ b)", "relative_intensity": 4, "raman_active": false, "kinetic_energy": "O 85%"}, {"frequency_cm-1": 267, "symmetry": "Bu (⊥ b)", "relative_intensity": 52, "raman_active": false, "kinetic_energy": "O 49%, Mo 25%, Nb 21%"}, {"frequency_cm-1": 290, "symmetry": "Bu (⊥ b)", "relative_intensity": 10, "raman_active": false, "kinetic_energy": "Nb 53%, Mo 38%"}, {"frequency_cm-1": 308, "symmetry": "Au (∥ b)", "relative_intensity": 5, "raman_active": false, "kinetic_energy": "Nb 49%, Mo 40%"}, {"frequency_cm-1": 324, "symmetry": "Ag", "relative_intensity": null, "raman_active": true, "kinetic_energy": "O 93%"}, {"frequency_cm-1": 327, "symmetry": "Au (∥ b)", "relative_intensity": 42, "raman_active": false, "kinetic_energy": "O 76%, Nb 17%"}, {"frequency_cm-1": 331, "symmetry": "Bu (⊥ b)", "relative_intensity": 31, "raman_active": false, "kinetic_energy": "Nb 49%, Mo 27%, O 21%"}, {"frequency_cm-1": 346, "symmetry": "Bu (⊥ b)", "relative_intensity": 65, "raman_active": false, "kinetic_energy": "O 76%"}, {"frequency_cm-1": 370, "symmetry": "Bu (⊥ b)", "relative_intensity": 26, "raman_active": false, "kinetic_energy": "O 89%"}, {"frequency_cm-1": 399, "symmetry": "Bg", "relative_intensity": null, "raman_active": true, "kinetic_energy": "O 98%"}, {"frequency_cm-1": 410, "symmetry": "Ag", "relative_intensity": null, "raman_active": true, "kinetic_energy": "O 100%"}, {"frequency_cm-1": 438, "symmetry": "Ag", "relative_intensity": null, "raman_active": true, "kinetic_energy": "O 100%"}, {"frequency_cm-1": 509, "symmetry": "Bu (⊥ b)", "relative_intensity": 74, "raman_active": false, "kinetic_energy": "O 97%", "motion": "stretches Nb–O and Mo–O"}, {"frequency_cm-1": 543, "symmetry": "Au (∥ b)", "relative_intensity": 100, "raman_active": false, "kinetic_energy": "O 95%", "motion": "stretches Mo–O and Nb–O"}, {"frequency_cm-1": 583, "symmetry": "Bu (⊥ b)", "relative_intensity": 73, "raman_active": false, "kinetic_energy": "O 96%", "motion": "stretches Mo–O and Nb–O"}, {"frequency_cm-1": 611, "symmetry": "Ag", "relative_intensity": null, "raman_active": true, "kinetic_energy": "O 100%", "motion": "stretches Mo–O and Nb–O"}, {"frequency_cm-1": 643, "symmetry": "Bg", "relative_intensity": null, "raman_active": true, "kinetic_energy": "O 100%", "motion": "stretches Mo–O and Nb–O"}, {"frequency_cm-1": 792, "symmetry": "Ag", "relative_intensity": null, "raman_active": true, "kinetic_energy": "O 100%", "motion": "stretches Nb–O and Mo–O"}]}, "structure": {"cell": {"a": 9.619, "b": 5.617, "c": 5.599, "beta": 125.11}, "sites": [["Ca", "4i", 0.2505, 0, 0.772], ["Nb", "2a", 0, 0, 0], ["Mo", "2d", 0, 0.5, 0.5], ["O", "4i", 0.2403, 0, 0.3474], ["O", "8j", 0.0598, 0.2451, 0.8186]], "relaxed_in": "r²SCAN+U (U = 2.7 eV on Mo)", "starting_structure": "a calculated one from the Alexandria database"}, "ground_state": {"method": "r²SCAN+U", "program": "dft", "energy_above_hull_meV_per_atom": 0, "magnetic_order": "antiferromagnetic"}, "notes_on_the_results": {"notes": ["The Born charges, as means over directions and each element's atoms, are 2.52 for Ca, 7.55 for Nb, 3.51 for Mo and −2.68 for O. A line's dipole needn't follow from the mean Born charges, since their principal values run from −4.77 to −1.45 for O."]}, "run_times": {"this_property": ["r²SCAN+U finite-difference Γ-point phonons with their ground state (20 atoms, 64 k-points, spin-polarised): 23 min on 16 vCPUs (Intel Xeon).", "r²SCAN+U single point with Berry-phase polarisation, 31 runs (20 atoms, 120 k-points, spin-polarised): 22 to 77 s each on 16 vCPUs, summing to 27 min.", "HSE06 single point (20 atoms, 24 k-points, spin-polarised): 33 s on 16 vCPUs (Intel Xeon).", "HSE06 DFPT permittivity and Born charges with their ground state (20 atoms, 24 k-points, further k-points of its own for the field's response, spin-polarised): 15 min on 32 vCPUs (Intel Xeon).", "Together these used 21 vCPU-hours."]}}